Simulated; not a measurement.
{"formula": "Sc4Au5Al", "space_group": "P4/mmm", "property": "plasma frequency and Fermi velocity", "method": {"name": "r²SCAN", "program": "The DFT code and BoltzTraP2 26.3.1", "known_error": "In our tests on 28 metals, its plasma frequencies missed the measured ones by 13% in the median and were mostly too high, most of all in the magnets Fe and FeSn, at 1.7 and 2.6 times the measured."}, "notes": ["BoltzTraP2 interpolated the bands from 275 irreducible k-points. The sums over the Fermi surface are at 300 K, without spin–orbit coupling. The plasma frequency is Drude's, unscreened. All electrons are taken to have one mean free path λ, which isn't calculated. Correlations that make electrons heavier are left out."], "values": {"plasma_frequency_eV": 4.98, "rms_fermi_velocity_1e5_m_per_s": 5.64, "resistivity_times_mean_free_path_1e-16_ohm_m2": 11.8, "lowest_plasma_frequency_eV": 4.21, "highest_plasma_frequency_eV": 5.33, "resistivity_times_mean_free_path_along_best_axis_1e-16_ohm_m2": 10.6, "resistivity_times_mean_free_path_along_worst_axis_1e-16_ohm_m2": 15.4}, "structure": {"cell": {"a": 3.356, "c": 16.62}, "sites": [["Sc", "2g", 0, 0, 0.1026], ["Sc", "2g", 0, 0, 0.3087], ["Au", "1c", 0.5, 0.5, 0], ["Au", "2h", 0.5, 0.5, 0.2051], ["Au", "2h", 0.5, 0.5, 0.4087], ["Al", "1b", 0, 0, 0.5]], "relaxed_in": "r²SCAN", "starting_structure": "a calculated one from the Alexandria database"}, "ground_state": {"method": "r²SCAN", "program": "dft", "energy_above_hull_meV_per_atom": 90, "magnetic_order": "none"}, "notes_on_the_results": {"notes": ["The plasma frequency is 5.33 eV in the ab plane and 4.21 along c, with a root mean square of 4.98. On their own k-mesh, these sums have 0.56 states per eV and atom at the Fermi level.", "The resistivity times λ is 10.6 × 10⁻¹⁶ Ω m² in the ab plane and 15.4 along c, with a harmonic mean of 11.8."]}, "run_times": {"this_property": ["r²SCAN single point with band energies (10 atoms, 288 k-points, bands at 56 k-points): 16 s on 4 vCPUs (AMD EPYC).", "r²SCAN single point with band energies, 4 runs (10 atoms, 288 k-points): from 7 s (bands at 128 k-points) to 20 s (bands at 320 k-points) on 16 vCPUs, summing to 63 s.", "BoltzTraP2, band interpolation and Boltzmann transport, 3 runs (10 atoms, 10 bands): from 13 s (56 irreducible k-points) to 15 s (275 irreducible k-points) on 4 vCPUs (AMD EPYC), summing to 41 s.", "Together these used 21 vCPU-minutes."]}}